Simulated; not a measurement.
{"formula": "Ti3VPd", "space_group": "Ima2", "property": "electric field gradients and quadrupole couplings", "method": {"name": "r²SCAN", "program": "our DFT code", "known_error": "In our tests on 74 crystals, none a known magnet or with a U, 83 quadrupole couplings lay typically 10% from the measured ones, but small ones can be far off, and in four salts with nearly degenerate d orbitals Fe's Mössbauer splittings were mostly 1.6 to 3 times too large."}, "notes": ["The gradients are for atoms at rest. Vzz is the tensor's principal value of largest size. A coupling is the size of eQVzz/h, for the isotope's tabulated quadrupole moment Q (Stone, IAEA, INDC(NDS)-0833, 2021). A site's number counts its element's sites in the structure's order.", "The gradient at Pd is what is left of large parts that cancel. In our repeats of gradients over 0.3 × 10²¹ V/m² that passed our other checks, our DFT code's and VASP's sizes differed by over a quarter at 3 of 36 sites of Pd and 12 of 55 of Pt.", "The gradients are those of the magnetic state, whose order, uneven filling of the orbitals or slight distortion can give a site a gradient or an asymmetry that the structure's symmetry forbids. Where it makes a site's atoms differ, the largest is given. An NQR line leaves out the hyperfine field of that order, which would split it.", "The remaining notes are on the crystal's structure and ground state.", "r²SCAN can give a metal moments that are too large, or that the real one lacks, and can choose the wrong order."], "caution": "Some of these results are doubtful; see the notes after them.", "structure": {"cell": {"a": 4.705, "b": 12.959, "c": 5.288}, "sites": [["Ti", "4b", 0.25, 0.0652, 0], ["Ti", "4b", 0.25, 0.1989, 0.4905], ["Ti", "4b", 0.25, 0.6648, 0.6913], ["V", "4a", 0, 0, 0.4692], ["Pd", "4b", 0.25, 0.6401, 0.2327]], "relaxed_in": "r²SCAN", "starting_structure": "a calculated one from the Alexandria database"}, "values": {"sites": {"Ti1": {"Vzz_1e21_V_per_m2": -0.7, "asymmetry": 0.25, "isotope": "49Ti", "quadrupole_coupling_size_MHz": 4.16, "highest_NQR_line_MHz": 0.886}, "Ti2": {"Vzz_1e21_V_per_m2": -3.13, "asymmetry": 0.4, "isotope": "49Ti", "quadrupole_coupling_size_MHz": 18.7, "highest_NQR_line_MHz": 3.94}, "Ti3": {"Vzz_1e21_V_per_m2": -2.01, "asymmetry": 0.44, "isotope": "49Ti", "quadrupole_coupling_size_MHz": 12.0, "highest_NQR_line_MHz": 2.52}, "V": {"Vzz_1e21_V_per_m2": 6.43, "asymmetry": 0.05, "Vzz_axis": "towards a neighbouring V", "isotope": "51V", "quadrupole_coupling_size_MHz": 8.09, "highest_NQR_line_MHz": 1.73}, "Pd": {"Vzz_1e21_V_per_m2": 5.21, "asymmetry": 0.68, "isotope": "105Pd", "quadrupole_coupling_size_MHz": 83.2, "highest_NQR_line_MHz": 23.2}}}, "ground_state": {"method": "r²SCAN", "program": "our DFT code", "energy_above_hull_meV_per_atom": 75, "magnetic_order": "ferrimagnetic"}, "notes_on_the_results": {"notes": ["Among the atoms of V, Vzz lies along 2 different directions.", "By Löwdin's projections, V's d orbitals hold 4.08 electrons, and dxy + dx²−y² − (dxz + dyz)/2 − dz² is −0.26, with z along the axis of Vzz. These counts move charge from anions to cations, so they compare only between sites with like neighbours, and to about 0.03 electron. A positive imbalance makes Vzz more positive, but uneven p orbitals, which aren't counted, often outweigh it.", "At Ti1, Ti2, Ti3 and Pd, a coarser mesh of k-points may change the gradient by up to a quarter, or by 0.04 × 10²¹ V/m² where it is small."]}, "run_times": {"this_property": ["Our DFT code, r²SCAN single point with electric field gradients, 2 runs (10 atoms, spin-polarised): 3.0 min (1,125 k-points) and 6.0 min (2,560 k-points) on 16 vCPUs (Intel Xeon).", "Our DFT code, r²SCAN single point (10 atoms, 576 k-points, spin-polarised): 98 s on 16 vCPUs (Intel Xeon).", "Together these used 2.8 vCPU-hours."]}}